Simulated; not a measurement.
{"formula": "Zr3Ni2RuGa3", "space_group": "P-62m", "property": "relaxed structure and formation energy", "method": {"name": "r²SCAN", "program": "dft", "known_error": "On alloys and other crystals with few anions or none in our tests, it missed measured formation enthalpies by 0.05 eV per atom and volumes by 1.5% on average. Its competing phases and elements may have used any of our builds. Put on one zero, their energies agreed within 0.13 meV per atom in nine of ten, but about one magnetic run in fifty ended in another state."}, "notes": ["A learned potential took the relaxation's first steps, and DFT finished it. No distortion of lower symmetry was looked for, except any that an order of spins or orbitals brings, so the crystal may be unstable against one.", "The hull is built from a list of measured and predicted phases of these elements, in the same method. Most of those were relaxed by a learned potential and then loosely by DFT, which in a few left the potential's cell as it was.", "In our tests the cohesive energies of 22 transition metals missed by 0.4 eV per atom on average, and a compound carries its elements' errors in proportion.", "The states at the Fermi level are averaged over about 0.1 eV.", "Our list of phases has no other structure of this formula, so none was compared."], "values": {"formation_energy_eV_per_atom": -0.661, "energy_above_hull_meV_per_atom": 36, "cohesive_energy_eV_per_atom": 5.24, "band_gap_eV": 0.0, "states_at_fermi_level_per_eV_per_atom": 0.3, "unenhanced_sommerfeld_coefficient_mJ_per_K2_per_mol_of_atoms": 0.71, "density_g_per_cm3": 8.09, "volume_Å3_per_atom": 16.0, "magnetic_order": "none", "dimensions_of_bonding": 3, "is_polar": false, "nearest_neighbours_Å": {"Ni–Ga": 2.57, "Ru–Ga": 2.6, "Zr–Ni": 2.74}, "neighbours": {"Zr": "4 Ni at 2.74 Å, 1 Ru at 2.79 Å, 6 Ga (2 at 2.83 and 4 at 2.99 Å) and 2 Zr at 3.30 Å", "Ni": "3 Ga at 2.57 Å and 6 Zr at 2.74 Å", "Ru": "6 Ga at 2.60 Å and 3 Zr at 2.79 Å", "Ga": "2 Ni at 2.57 Å, 2 Ru at 2.60 Å and 6 Zr (2 at 2.83 and 4 at 2.99 Å)"}, "shortest_distances_of_other_pairs_Å": {"Ni–Ni": 3.3, "Ru–Ru": 3.3, "Ga–Ga": 3.3}, "lowest_mixture_of_other_formulas": [{"formula": "ZrNiGa", "space_group": "P-62m", "share_of_atoms": 0.667, "formation_energy_eV_per_atom": -0.691, "structure_is_from": "the Materials Project"}, {"formula": "ZrRuGa", "space_group": "P-62m", "share_of_atoms": 0.333, "formation_energy_eV_per_atom": -0.709, "structure_is_by_analogy": true}], "energy_above_that_mixture_meV_per_atom": 36}, "structure": {"cell": {"a": 7.1, "c": 3.298}, "sites": [["Zr", "3f", 0.3927, 0, 0], ["Ni", "2d", "1/3", "2/3", 0.5], ["Ru", "1a", 0, 0, 0], ["Ga", "3g", 0.7174, 0, 0.5]], "relaxed_in": "r²SCAN", "before_relaxation": {"source": "a calculated one from the Open Quantum Materials Database", "space_group": "P-62m", "cell": {"a": 7.145, "c": 3.322}, "sites": [["Zr", "3f", 0.3937, 0, 0], ["Ni", "2d", "1/3", "2/3", 0.5], ["Ru", "1a", 0, 0, 0], ["Ga", "3g", 0.7188, 0, 0.5]]}}, "notes_on_the_results": {"notes": ["The formation energy is relative to ω-Zr (lower in r²SCAN than its usual form), ferromagnetic fcc Ni, hcp Ru and α-Ga.", "No lower state came from starting with parallel or opposed spins."]}, "run_times": {"relaxation_and_ground_state": ["The learned potential PET-OMat, first guess at the structure, which DFT may not use (9 atoms): 9 s on 4 vCPUs (AMD EPYC).", "r²SCAN single point, 11 runs: from 11 s (9 atoms, 275 k-points, light settings) to 40 s (18 atoms, 150 k-points, spin-polarised, light settings) on 4 vCPUs (AMD EPYC), summing to 3.9 min.", "r²SCAN single point (18 atoms, 198 k-points, spin-polarised, light settings): 28 s on 16 vCPUs (AMD EPYC).", "r²SCAN relaxation (9 atoms, 297 k-points, 5 steps): 22 s on 4 vCPUs (AMD EPYC).", "r²SCAN single point with band energies (9 atoms, 432 k-points, bands at 162 k-points): 12 s on 16 vCPUs (AMD EPYC).", "Together these used 28 vCPU-minutes."]}}